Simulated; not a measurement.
{"formula": "La2Pt2O5", "space_group": "P4_2/m", "property": "band gap under pressure", "method": {"name": "r²SCAN, from cells of slightly less and more volume with the shape and atoms relaxed, at 0 K", "program": "dft", "known_error": "In our tests of r²SCAN on nine mostly stiff crystals without moments, the gap's dE/d ln V was on average 1.0 eV from the measured one and its dE/dP 7 meV per GPa, though a soft crystal's error per GPa can be many times that."}, "notes": ["The slopes leave out spin–orbit coupling, which can change them.", "The remaining notes are on the crystal's structure and ground state.", "In our tests on compounds of Rh, Ir, Pd, Pt or Au with oxygen or a halogen, the gap in r²SCAN was typically 30 to 50% narrower than HSE06's, which may itself be too wide."], "structure": {"cell": {"a": 6.752, "c": 5.601}, "sites": [["La", "4j", 0.1065, 0.2615, 0], ["Pt", "4j", 0.4024, 0.6918, 0], ["O", "2e", 0, 0, 0.25], ["O", "8k", 0.2004, 0.5929, 0.2429]], "relaxed_in": "r²SCAN", "starting_structure": "a guess, made by putting other elements into another crystal's structure, and relaxing or resizing it with learned potentials"}, "values": {"gap_slope_with_pressure_meV_per_GPa": 12.3, "gap_slope_with_log_volume_eV": -1.82, "least_direct_gap_slope_with_log_volume_eV": -2.24, "hydrostatic_bulk_modulus_GPa": 148}, "ground_state": {"method": "r²SCAN", "program": "dft", "energy_above_hull_meV_per_atom": 0, "band_gap_eV": 2.05, "band_gap_with_spin_orbit_eV": 1.99, "magnetic_order": "none"}, "notes_on_the_results": {"notes": ["With 2% less and more volume (steps of 0.02 in ln V), and the shape and atoms relaxed, the pressure changes by +3.10 and −2.80 GPa, which is a bulk modulus of 148 GPa. Each 1% of volume changes a by 0.39% and c by 0.22%.", "The r²SCAN gap changes by +37 meV when squeezed and by −36 meV when stretched, so dE/d ln V is −1.82 eV and dE/dP is 12.3 meV per GPa.", "The least direct gap changes by +46 meV when squeezed and by −44 meV when stretched, so its dE/d ln V is −2.24 eV and its dE/dP is 15.2 meV per GPa."]}, "run_times": {"this_property": ["r²SCAN relaxation in a fixed cell, 5 runs (18 atoms, 144 k-points): from 13 s (2 steps) to 18 s (4 steps) on 16 vCPUs (AMD EPYC), summing to 80 s.", "r²SCAN single point with band energies, 3 runs (18 atoms, 36 k-points, bands at 36 k-points): 18 to 19 s each on 4 vCPUs (AMD EPYC), summing to 55 s.", "Together these used 25 vCPU-minutes."]}}